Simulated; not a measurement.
{"what": "Modifying a surface, as before an etch: added Cl, on bare ZrN(100)", "coverage": "6 Cl atoms in the cell, which is 7.2 per nm², or 3/4 for each (1×1) cell of the unreconstructed face", "series": "The coverage changes, through 1, 2, 4, 6, 8, 12 and 16 in the cell.", "method": "Plane-wave PAW DFT in our DFT code, with a smooth cutoff centred on 570 eV, a shifted 4×4 mesh, a dipole correction, and Gaussian smearing of 0.2 eV, extrapolated to zero. Slabs and gases were relaxed in r²SCAN+rVV10. RPBE and rev-vdW-DF2 are single points on the r²SCAN+rVV10 structures and lattice, and of those only rev-vdW-DF2 has dispersion. The cell keeps the untreated lattice, so a modified layer can be strained. Energies have no zero-point, thermal or spin–orbit terms, and none is a barrier. Each slab's energy had a search for lower electronic states, spin-polarised ones included. Each gas is the lowest of a few shapes, in each functional's own lowest spin, which needn't be the measured ground state.", "starting_surface": "Zr₃₂N₃₂, over 83.8 Å². The slab was cut from the bulk crystal, with 4 atomic layers. The lowest 2 are held at the bulk's places.", "search": "Basin hopping with short anneals, on the learned potentials PET-MAD-XS and PET-MAD-S (1.6), which have no spin, tried 7,124 structures, with the added atoms on the surface, in its bonds and beneath it. The lowest structures with other added elements were also tried here, first on a learned potential. The surface's own atoms could move, but none was added or lost. A structure didn't count if a molecule had come off, if two like added atoms had bonded, if one lay among the held atoms, or if it stood over 6 Å above the starting top. DFT calculated 16 of them and relaxed 12, with PET-MAD-S choosing the optimiser's steps. DFT ranked them without spin, apart from the few that had a search for lower states, and then tried 1 of the others again with spin. The lowest in this cell needn't be the real surface's form, nor one that it can reach.", "known_errors": "This surface's values haven't been checked against measurements. On elemental metals, r²SCAN+rVV10 overbound 14 measured adatoms by a mean 12% of their bonds (0.41 eV), and RPBE erred by 5%. Against nine measured enthalpies of reactions among main-group gases, the bare electronic energies were off by a mean 2% (0.16 eV) in r²SCAN+rVV10, 8% in RPBE, 5% in rev-vdW-DF2 and 2% in HSE06. Against four of tungsten's fluorides, which also lack spin–orbit coupling, r²SCAN+rVV10 overbound by a mean 7% (0.9 eV). Removal energies haven't been checked against measurements, and aren't etch rates. They can jump by several eV between coverages, with how well the hole heals. Of about 1,600 whose remaining atoms another calculation also reached, a fifth were over 10% lower with the rest in its lowest known form. RPBE's removal energies can be far below the others'. In one test each on Si, TiN and HfO₂, relaxing the slabs in RPBE at its own volume raised them by 1, 5 and 19% (up to 0.65 eV), which closed under a fifth of that difference. A second search, twice as hard and from another seed, ended over 0.05 eV a cell above or below the first in 3 of 78 plain overlayers, and in 33 of 76 rebuilt layers. Those 33 differed by a median 3% of the mean reaction energy (0.04 eV), and four by over 10%. On the same structures and one k-point, VASP differed from our DFT code by a mean 0.7% in both 173 reaction energies (0.01 eV) and 100 removal energies (0.03 eV).", "lowest_structure_in_r²SCAN+rVV10": "The added atoms lie on the surface, and break none of its back bonds.", "reaction_energies_eV (negative is downhill)": [{"reaction": "1/2 Cl₂(g) → Cl(surface)", "mean_from_the_starting_surface": {"r²SCAN+rVV10": -3.09, "RPBE": -2.36, "rev-vdW-DF2": -2.74}, "methods_on_its_sign": "they agree", "mean_from_4_to_6_in_the_cell": {"r²SCAN+rVV10": -2.68, "RPBE": -1.76, "rev-vdW-DF2": -2.36}}, {"reaction": "Cl(g) → Cl(surface)", "mean_from_the_starting_surface": {"r²SCAN+rVV10": -4.4, "RPBE": -3.65, "rev-vdW-DF2": -4.16}, "methods_on_its_sign": "they agree"}, {"reaction": "HCl(g) → Cl(surface) + 1/2 H₂(g)", "mean_from_the_starting_surface": {"r²SCAN+rVV10": -2.13, "RPBE": -1.45, "rev-vdW-DF2": -1.88}, "methods_on_its_sign": "they agree"}], "taking_off_an_atom": {"about": "The energy to take one atom of the surface into the gas, alone or with ligands from within 5 Å. PET-MAD-S ranked up to 12 unlike atoms that have enough within that reach, mostly with only their own and the nearest others, and DFT relaxed what the easiest of those left behind. That had no further search, so each value is an upper bound on its reaction's energy in this cell. A lone atom was taken from a modified site. Bonds and moves are net changes, since a like atom can drop into the hole. Only these products were tried.", "from_this_surface": [{"leaves_as": "ZrCl(g)", "its_unpaired_electrons_in_r²SCAN+rVV10": 3, "energy_eV": {"r²SCAN+rVV10": 7.91, "RPBE": 6.38, "rev-vdW-DF2": 8.28}, "methods_on_the_sign": "they agree", "bonds_cut": {"Zr–N": 5}, "its_ligands": "It had 1 of its 1 ligand already.", "atoms_tried": 6, "largest_move_of_the_rest_Å": 0.4}, {"leaves_as": "ZrCl₄(g)", "its_unpaired_electrons_in_r²SCAN+rVV10": 0, "energy_eV": {"r²SCAN+rVV10": 4.88, "RPBE": 1.86, "rev-vdW-DF2": 4.47}, "methods_on_the_sign": "they agree", "bonds_cut": {"Zr–N": 5, "Zr–Cl": 3}, "net_bonds_gained_by_the_rest": {"Zr–Cl": -2}, "its_ligands": "It had 1 of its 4 ligands, and took 3 from other atoms.", "atoms_tried": 6, "largest_move_of_the_rest_Å": 1.53}], "from_the_starting_surface": [{"leaves_as": "Zr(g)", "its_unpaired_electrons_in_r²SCAN+rVV10": 4, "energy_eV": {"r²SCAN+rVV10": 8.88, "RPBE": 8.31, "rev-vdW-DF2": 9.48}, "methods_on_the_sign": "they agree", "bonds_cut": {"Zr–N": 5}, "atoms_tried": 1, "largest_move_of_the_rest_Å": 0.18}]}, "the_modified_layer": {"about": "All in r²SCAN+rVV10, as means over each group. For the surface's own atoms, two numbers are the values before and after the modification. Bonds are judged by distance. A back bond joins two of the starting surface's atoms, other than H and terminal groups, and counts as broken once it's 25% longer or another atom has gone into it. ICOHP (more negative for a stronger covalent bond, and not a bond energy) and the bond order ICOBI come from our DFT code's own, still provisional projection, and compare only between bonds of the same elements. Bader's charges are left out where their basins are in doubt. Löwdin's depend on the projection, and show only trends.", "added_atoms": [{"atoms": "4 Cl, bonded to 1 Zr", "height_over_those_Å": 2.34, "Bader_charge_e": -0.62, "Löwdin_charge_e": -0.27, "Cl–Zr": {"length_Å": 2.373, "ICOHP_eV": -5.42, "ICOBI": 0.96}}, {"atoms": "2 Cl, bonded to 2 Zr", "height_over_those_Å": 2.07, "Bader_charge_e": -0.65, "Löwdin_charge_e": -0.26, "Cl–Zr": {"length_Å": 2.623, "ICOHP_eV": -2.98, "ICOBI": 0.5}}], "lowest_and_highest_added_atom_over_the_starting_top_Å": [2.22, 2.46], "mean_distance_to_the_nearest_like_added_atom_Å": {"Cl": 3.56}, "the_surface's_atoms": [{"atoms": "6 Zr, bonded to 1 Cl of the added atoms", "rise_Å": 0.23, "Bader_charge_e": [1.99, 2.24], "change_of_Löwdin_charge_e": 0.16, "back_bonds_an_atom": {"before": 5.0, "kept": 5.0}, "kept_back_bonds": {"to": "N", "length_Å": [2.268, 2.306], "ICOHP_eV": [-3.68, -3.32], "ICOBI": [0.581, 0.507]}}, {"atoms": "1 Zr, bonded to 2 Cl of the added atoms", "rise_Å": 0.4, "Bader_charge_e": [2.0, 2.25], "change_of_Löwdin_charge_e": 0.22, "back_bonds_an_atom": {"before": 5.0, "kept": 5.0}, "kept_back_bonds": {"to": "N", "length_Å": [2.267, 2.371], "ICOHP_eV": [-3.69, -2.9], "ICOBI": [0.582, 0.459]}}], "broken_back_bonds_in_the_cell": 0}, "levels_eV": {"work_function_before_and_after": {"r²SCAN+rVV10": [2.29, 5.81], "RPBE": [2.13, 5.64], "rev-vdW-DF2": [2.72, 5.93]}, "its_change": {"r²SCAN+rVV10": 3.53, "RPBE": 3.52, "rev-vdW-DF2": 3.21}}, "other_structures": {"others_that_r²SCAN+rVV10_relaxed_to_within_0.01_to_0.2_eV_a_cell": 7, "some_with_other_sites_or_bonds (which needn't be the next lowest)": [{"r²SCAN+rVV10_energy_above_this_one_eV_a_cell": 0.04, "added_atoms": "4 Cl bonded to 2 Zr; 2 Cl bonded to 1 Zr. Broken bonds of the surface's own: 0."}]}, "structure": {"about": "Relaxed in r²SCAN+rVV10, in Cartesian Å, and without its 32 deepest atoms.", "cell": [[9.154, 0.0, 0.0], [0.0, 9.154, 0.0], [0.0, 0.0, 26.0]], "added": ["Cl 8.88 4.31 11.38", "Cl 2.35 6.93 11.37", "Cl 8.93 0.39 11.36", "Cl 4.97 4.35 11.35", "Cl 5.83 7.94 11.14", "Cl 3.36 1.25 11.14"], "others": ["Zr 4.58 9.15 9.17", "Zr 9.15 4.57 9.03", "Zr 2.28 6.86 9.02", "Zr 9.15 0.01 9.02", "Zr 4.59 4.57 9.02", "Zr 2.32 2.25 8.97", "Zr 6.83 6.90 8.97", "Zr 6.88 2.30 8.82", "N 2.30 4.54 8.81", "N 9.11 6.87 8.81", "N 0.04 2.30 8.75", "N 6.88 4.62 8.75", "N 4.52 6.83 8.73", "N 2.26 9.10 8.73", "N 6.87 0.07 8.72", "N 4.65 2.30 8.72", "N 2.30 2.28 6.72", "N 6.85 6.88 6.72", "N 4.57 9.15 6.71", "N 6.88 2.30 6.69", "N 0.00 4.58 6.67", "N 9.15 0.00 6.66", "N 4.58 4.57 6.66", "N 2.28 6.85 6.65", "Zr 2.30 9.13 6.57", "Zr 4.55 6.87 6.57", "Zr 9.15 6.87 6.56", "Zr 2.29 4.58 6.56", "Zr 6.85 9.15 6.56", "Zr 4.57 2.28 6.56", "Zr 0.03 2.29 6.55", "Zr 6.87 4.61 6.55"]}, "second_search": {"method": "A random sample of series was searched again, twice as hard and from another seed, with the same DFT. The rest of this record is the first search's.", "lowest_structure_in_r²SCAN+rVV10": "The added atoms lie on the surface, and break none of its back bonds.", "mean_energy_of 1/2 Cl₂(g) → Cl(surface), eV": {"r²SCAN+rVV10": -3.09, "RPBE": -2.36, "rev-vdW-DF2": -2.74}, "change_of_the_work_function_eV": {"r²SCAN+rVV10": 3.53, "RPBE": 3.52, "rev-vdW-DF2": 3.21}}, "run_times": ["r²SCAN+rVV10 relaxation of the starting surface in our DFT code, with other functionals' single points (64 atoms): 1,320 s on 16 vCPUs (AMD EPYC).", "r²SCAN+rVV10 relaxations of a gas in our DFT code, with other functionals' single points, 7 runs (1 to 5 atoms): 29 to 1,757 s each on 8 vCPUs (AMD EPYC, Intel Xeon).", "relaxations with the treatment undone, on the learned potential PET-MAD-S (1.6): 21 s on 32 vCPUs (AMD EPYC).", "r²SCAN+rVV10 relaxations of the surfaces that products leave behind, in our DFT code, with other functionals' single points, 2 runs (63 to 68 atoms): 654 to 1,532 s each on 32 vCPUs (AMD EPYC, Intel Xeon).", "basin hopping on the learned potentials PET-MAD-XS and PET-MAD-S (1.6), 4 runs (70 atoms): 810 to 1,380 s each on 16 vCPUs (AMD EPYC).", "r²SCAN+rVV10 relaxations of a coverage's candidates in our DFT code, with other functionals' single points, 4 runs (70 atoms): 1,034 to 2,749 s each on 32 vCPUs (AMD EPYC, Intel Xeon).", "relaxations with a learned potential, and not DFT (70 atoms): 1 s on one shared H100.", "a look for atoms to remove, on the learned potential PET-MAD-S (1.6): 25 s on 32 vCPUs (AMD EPYC 9755)."]}